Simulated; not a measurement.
{"series": "F, at the vacancy that O101 leaves in a stack of amorphous Al₂O₃ on amorphous InGa₃Zn₂O₈, and in stacks made from the same glass, by the channel's share of In among In and Ga", "what_changes": "the channel's share of In among In and Ga, and with it the glass's own bonds and built-in field, as it rearranged when its cations were replaced. So a change between members is partly an accident of this small cell, and needn't have the sign of the mean over a film", "about": "These values are gathered from the members' own records, and the series may have further members that aren't given here. A pair of members is compared in the methods that have both. The methods disagree on it if two put it in opposite orders, each by more than any stated margin, and it's otherwise too close to tell if one is within that margin. Signs are counted likewise. A percentage is null where the mean size is within the margin. Agreement between methods doesn't show that they're right.", "quantities": [{"quantity": "the binding energy against the free atoms or radicals, in eV, with the Fermi level at mid-gap in the material that each member names", "methods_and_checks": [{"for": ["50%: a vacancy of O, with amorphous InGaZnO₄"], "about": "Plane-wave PAW DFT, with waves that fade out about a cutoff of 510 eV and end at 561, the one k-point (¼, ¼, ¼) and 0.01 eV of Gaussian smearing. The meta-GGA r²SCAN and the screened hybrid HSE06 each relaxed all the atoms, at a fixed lattice. The learned potential PET-MAD proposed the forms. Each defect is in its lowest held charge, and a group such as OH is whole unless a note says otherwise. A layer's band edges are calculated apart, in the same functional on a k-mesh, and lined up by the potential at its inner atoms. They are the bulk material's, and lack a thin layer's confinement, though a monolayer's are those of the lone sheet. A crystal's have r²SCAN's shift from spin–orbit coupling, which nothing else has, and a glass's lie in the tails of its bands. Against 10 measured activation energies of H₂'s reaction with dangling bonds and of the H's loss, with zero-point terms, HSE06 was 0.35 eV off on average (16% of their size). That missed our marks, but beat predicting no change between like cases. The others' mean misses were: HISS 0.36 eV (17%), r²SCAN 0.39 eV (18%). At the Si and Ge of a channel, its barriers counted from H₂ in the gas were on average 0.33 eV too low (21%), and its energies to free an H atom 0.48 eV too high (18%). Some of the measured barriers count from H₂ dissolved in the oxide, which could move that first error by 0.1 eV (6%) either way. Those are all in Si, SiGe, SiC or SiO₂, and no other material's, passivant's or step's energy was checked. r²SCAN's anharmonic X–H stretches were on average 2.6% from 12 measured ones, some of them on free surfaces. That failed our check, as it did no better between like cases than predicting no change. Against 10 measured levels of dangling bonds at Si and SiC under SiO₂, HSE06 was 0.58 eV off on average (28% of the gap). That failed our check, as it did no better between like cases than predicting no change. On Si its +1/0 levels were on average 0.31 eV too low (28%), and its 0/−1 levels 0.13 eV too high (12%). On SiC those of a C adatom over a second-layer C, which may not be the measured centre, were 2.01 eV too high (62%). Against 46 measured levels of main-group defects in bulk crystals, placed in the middle of such stacks' channels, HSE06 gave a value for 43, and was 0.13 eV off on average (7% of the gap). That missed our marks, but beat predicting no change between like cases. Against 24 measured levels of transition metals placed likewise, HSE06 was 0.18 eV off on average (13% of the gap). That passed our check. Against 9 measured levels in insulators, which are less surely assigned, HSE06 gave a value for 7, and was 0.54 eV off on average (8% of the insulator's calculated gap), mostly too low. That missed our marks, but beat predicting no change between like cases. Against 36 measured valence offsets at insulators, HSE06 was 0.73 eV off on average (36% of their size), mostly too low. That missed our marks, but beat predicting no change between like cases. HSE06's isotropic hyperfine couplings were a median of 22% from 9 measured ones. That missed our marks, but beat predicting no change between like cases. For amorphous Al₂O₃ on amorphous InGaZnO₄, the HSE06 barrier for holes from amorphous InGaZnO₄ into amorphous Al₂O₃, as a mean over its interfaces, is 1.21 eV (127%) under one laboratory's measurement, and has the opposite sign, so which side's band edge is the higher is probably wrong here."}, {"for": ["75%: a vacancy of O, with amorphous In₃GaZn₂O₈"], "about": "Plane-wave PAW DFT, with waves that fade out about a cutoff of 510 eV and end at 561, the one k-point (¼, ¼, ¼) and 0.01 eV of Gaussian smearing. The meta-GGA r²SCAN and the screened hybrid HSE06 each relaxed all the atoms, at a fixed lattice. The learned potential PET-MAD proposed the forms. Each defect is in its lowest held charge, and a group such as OH is whole unless a note says otherwise. A layer's band edges are calculated apart, in the same functional on a k-mesh, and lined up by the potential at its inner atoms. They are the bulk material's, and lack a thin layer's confinement, though a monolayer's are those of the lone sheet. A crystal's have r²SCAN's shift from spin–orbit coupling, which nothing else has, and a glass's lie in the tails of its bands. Against 10 measured activation energies of H₂'s reaction with dangling bonds and of the H's loss, with zero-point terms, HSE06 was 0.35 eV off on average (16% of their size). That missed our marks, but beat predicting no change between like cases. The others' mean misses were: HISS 0.36 eV (17%), r²SCAN 0.39 eV (18%). At the Si and Ge of a channel, its barriers counted from H₂ in the gas were on average 0.33 eV too low (21%), and its energies to free an H atom 0.48 eV too high (18%). Some of the measured barriers count from H₂ dissolved in the oxide, which could move that first error by 0.1 eV (6%) either way. Those are all in Si, SiGe, SiC or SiO₂, and no other material's, passivant's or step's energy was checked. r²SCAN's anharmonic X–H stretches were on average 2.6% from 12 measured ones, some of them on free surfaces. That failed our check, as it did no better between like cases than predicting no change. Against 10 measured levels of dangling bonds at Si and SiC under SiO₂, HSE06 was 0.58 eV off on average (28% of the gap). That failed our check, as it did no better between like cases than predicting no change. On Si its +1/0 levels were on average 0.31 eV too low (28%), and its 0/−1 levels 0.13 eV too high (12%). On SiC those of a C adatom over a second-layer C, which may not be the measured centre, were 2.01 eV too high (62%). Against 46 measured levels of main-group defects in bulk crystals, placed in the middle of such stacks' channels, HSE06 gave a value for 43, and was 0.13 eV off on average (7% of the gap). That missed our marks, but beat predicting no change between like cases. Against 24 measured levels of transition metals placed likewise, HSE06 was 0.18 eV off on average (13% of the gap). That passed our check. Against 9 measured levels in insulators, which are less surely assigned, HSE06 gave a value for 7, and was 0.54 eV off on average (8% of the insulator's calculated gap), mostly too low. That missed our marks, but beat predicting no change between like cases. Against 36 measured valence offsets at insulators, HSE06 was 0.73 eV off on average (36% of their size), mostly too low. That missed our marks, but beat predicting no change between like cases. HSE06's isotropic hyperfine couplings were a median of 22% from 9 measured ones. That missed our marks, but beat predicting no change between like cases."}], "members": [{"member": "50%: a vacancy of O, with amorphous InGaZnO₄", "note": "At mid-gap HSE06 has the charge +2 when bare, and +1 with the passivant. Bare: In HSE06's charge +2, +1 and 0 the atoms that have moved or rebonded reach nearly or right across the cell, so that form may need its own periodic images. Bare: In HSE06 these atoms have left their sites in the clean stack, by up to 1.8 Å: in charge +2, +1 and 0, Al178. The energies and levels of such a charge include that rearrangement. Bare: In charge +2 the atoms ended in different forms in HSE06 and r²SCAN, so part of their difference is one of structure. Bare: In HSE06's charge +2, +1 and 0 the stack has rebonded well beyond the defect, and an atom over 5 Å away has moved by over 1 Å. Its energy and levels include that rearrangement. With the passivant: In HSE06 these atoms have left their sites in the clean stack, by up to 1.6 Å: in charge +1, Al178. The energies and levels of such a charge include that rearrangement. With the passivant: In HSE06's charge +1 the stack has rebonded well beyond the defect, and an atom over 5 Å away has moved by over 1 Å. Its energy and levels include that rearrangement. ", "HSE06": 3.26, "HISS": 3.3, "r²SCAN": 3.8}, {"member": "75%: a vacancy of O, with amorphous In₃GaZn₂O₈", "note": "At mid-gap HSE06 has the charge +2 when bare, and +1 with the passivant. Bare: In r²SCAN charge +2 lies 1.17 eV lower, by its relaxation alone, once the defect has moved to a site nearby, which isn't counted here. ", "HSE06": 4.54, "HISS": 4.79, "r²SCAN": 5.21}], "agreement": {"margin": 0.05, "all methods": {"on_each_member's_sign": {"agree": 2, "disagree": 0}, "on_each_pair's_order": {"agree": 1, "disagree": 0}}, "HISS against HSE06": {"on_each_member's_sign": {"agree": 2, "disagree": 0}, "on_each_pair's_order": {"agree": 1, "disagree": 0}, "mean_difference": 0.145, "mean_absolute_difference_as_percent_of_the_mean_size": 3.7, "mean_absolute_difference_in_changes_between_members_as_percent_of_their_mean_size": 16.4}, "r²SCAN against HSE06": {"on_each_member's_sign": {"agree": 2, "disagree": 0}, "on_each_pair's_order": {"agree": 1, "disagree": 0}, "mean_difference": 0.605, "mean_absolute_difference_as_percent_of_the_mean_size": 15.5, "mean_absolute_difference_in_changes_between_members_as_percent_of_their_mean_size": 10.2}}}, {"quantity": "the energy that passivation takes up, in eV, with atoms exchanged with their elements and the Fermi level at mid-gap in the material that each member names", "methods_and_checks": [{"for": ["50%: a vacancy of O, with amorphous InGaZnO₄"], "about": "Plane-wave PAW DFT, with waves that fade out about a cutoff of 510 eV and end at 561, the one k-point (¼, ¼, ¼) and 0.01 eV of Gaussian smearing. The meta-GGA r²SCAN and the screened hybrid HSE06 each relaxed all the atoms, at a fixed lattice. The learned potential PET-MAD proposed the forms. Each defect is in its lowest held charge, and a group such as OH is whole unless a note says otherwise. A layer's band edges are calculated apart, in the same functional on a k-mesh, and lined up by the potential at its inner atoms. They are the bulk material's, and lack a thin layer's confinement, though a monolayer's are those of the lone sheet. A crystal's have r²SCAN's shift from spin–orbit coupling, which nothing else has, and a glass's lie in the tails of its bands. Against 10 measured activation energies of H₂'s reaction with dangling bonds and of the H's loss, with zero-point terms, HSE06 was 0.35 eV off on average (16% of their size). That missed our marks, but beat predicting no change between like cases. The others' mean misses were: HISS 0.36 eV (17%), r²SCAN 0.39 eV (18%). At the Si and Ge of a channel, its barriers counted from H₂ in the gas were on average 0.33 eV too low (21%), and its energies to free an H atom 0.48 eV too high (18%). Some of the measured barriers count from H₂ dissolved in the oxide, which could move that first error by 0.1 eV (6%) either way. Those are all in Si, SiGe, SiC or SiO₂, and no other material's, passivant's or step's energy was checked. r²SCAN's anharmonic X–H stretches were on average 2.6% from 12 measured ones, some of them on free surfaces. That failed our check, as it did no better between like cases than predicting no change. Against 10 measured levels of dangling bonds at Si and SiC under SiO₂, HSE06 was 0.58 eV off on average (28% of the gap). That failed our check, as it did no better between like cases than predicting no change. On Si its +1/0 levels were on average 0.31 eV too low (28%), and its 0/−1 levels 0.13 eV too high (12%). On SiC those of a C adatom over a second-layer C, which may not be the measured centre, were 2.01 eV too high (62%). Against 46 measured levels of main-group defects in bulk crystals, placed in the middle of such stacks' channels, HSE06 gave a value for 43, and was 0.13 eV off on average (7% of the gap). That missed our marks, but beat predicting no change between like cases. Against 24 measured levels of transition metals placed likewise, HSE06 was 0.18 eV off on average (13% of the gap). That passed our check. Against 9 measured levels in insulators, which are less surely assigned, HSE06 gave a value for 7, and was 0.54 eV off on average (8% of the insulator's calculated gap), mostly too low. That missed our marks, but beat predicting no change between like cases. Against 36 measured valence offsets at insulators, HSE06 was 0.73 eV off on average (36% of their size), mostly too low. That missed our marks, but beat predicting no change between like cases. HSE06's isotropic hyperfine couplings were a median of 22% from 9 measured ones. That missed our marks, but beat predicting no change between like cases. For amorphous Al₂O₃ on amorphous InGaZnO₄, the HSE06 barrier for holes from amorphous InGaZnO₄ into amorphous Al₂O₃, as a mean over its interfaces, is 1.21 eV (127%) under one laboratory's measurement, and has the opposite sign, so which side's band edge is the higher is probably wrong here."}, {"for": ["75%: a vacancy of O, with amorphous In₃GaZn₂O₈"], "about": "Plane-wave PAW DFT, with waves that fade out about a cutoff of 510 eV and end at 561, the one k-point (¼, ¼, ¼) and 0.01 eV of Gaussian smearing. The meta-GGA r²SCAN and the screened hybrid HSE06 each relaxed all the atoms, at a fixed lattice. The learned potential PET-MAD proposed the forms. Each defect is in its lowest held charge, and a group such as OH is whole unless a note says otherwise. A layer's band edges are calculated apart, in the same functional on a k-mesh, and lined up by the potential at its inner atoms. They are the bulk material's, and lack a thin layer's confinement, though a monolayer's are those of the lone sheet. A crystal's have r²SCAN's shift from spin–orbit coupling, which nothing else has, and a glass's lie in the tails of its bands. Against 10 measured activation energies of H₂'s reaction with dangling bonds and of the H's loss, with zero-point terms, HSE06 was 0.35 eV off on average (16% of their size). That missed our marks, but beat predicting no change between like cases. The others' mean misses were: HISS 0.36 eV (17%), r²SCAN 0.39 eV (18%). At the Si and Ge of a channel, its barriers counted from H₂ in the gas were on average 0.33 eV too low (21%), and its energies to free an H atom 0.48 eV too high (18%). Some of the measured barriers count from H₂ dissolved in the oxide, which could move that first error by 0.1 eV (6%) either way. Those are all in Si, SiGe, SiC or SiO₂, and no other material's, passivant's or step's energy was checked. r²SCAN's anharmonic X–H stretches were on average 2.6% from 12 measured ones, some of them on free surfaces. That failed our check, as it did no better between like cases than predicting no change. Against 10 measured levels of dangling bonds at Si and SiC under SiO₂, HSE06 was 0.58 eV off on average (28% of the gap). That failed our check, as it did no better between like cases than predicting no change. On Si its +1/0 levels were on average 0.31 eV too low (28%), and its 0/−1 levels 0.13 eV too high (12%). On SiC those of a C adatom over a second-layer C, which may not be the measured centre, were 2.01 eV too high (62%). Against 46 measured levels of main-group defects in bulk crystals, placed in the middle of such stacks' channels, HSE06 gave a value for 43, and was 0.13 eV off on average (7% of the gap). That missed our marks, but beat predicting no change between like cases. Against 24 measured levels of transition metals placed likewise, HSE06 was 0.18 eV off on average (13% of the gap). That passed our check. Against 9 measured levels in insulators, which are less surely assigned, HSE06 gave a value for 7, and was 0.54 eV off on average (8% of the insulator's calculated gap), mostly too low. That missed our marks, but beat predicting no change between like cases. Against 36 measured valence offsets at insulators, HSE06 was 0.73 eV off on average (36% of their size), mostly too low. That missed our marks, but beat predicting no change between like cases. HSE06's isotropic hyperfine couplings were a median of 22% from 9 measured ones. That missed our marks, but beat predicting no change between like cases."}], "members": [{"member": "50%: a vacancy of O, with amorphous InGaZnO₄", "note": "At mid-gap HSE06 has the charge +2 when bare, and +1 with the passivant. Bare: In HSE06's charge +2, +1 and 0 the atoms that have moved or rebonded reach nearly or right across the cell, so that form may need its own periodic images. Bare: In HSE06 these atoms have left their sites in the clean stack, by up to 1.8 Å: in charge +2, +1 and 0, Al178. The energies and levels of such a charge include that rearrangement. Bare: In charge +2 the atoms ended in different forms in HSE06 and r²SCAN, so part of their difference is one of structure. Bare: In HSE06's charge +2, +1 and 0 the stack has rebonded well beyond the defect, and an atom over 5 Å away has moved by over 1 Å. Its energy and levels include that rearrangement. With the passivant: In HSE06 these atoms have left their sites in the clean stack, by up to 1.6 Å: in charge +1, Al178. The energies and levels of such a charge include that rearrangement. With the passivant: In HSE06's charge +1 the stack has rebonded well beyond the defect, and an atom over 5 Å away has moved by over 1 Å. Its energy and levels include that rearrangement. ", "HSE06": -2.49, "HISS": -2.65, "r²SCAN": -2.94}, {"member": "75%: a vacancy of O, with amorphous In₃GaZn₂O₈", "note": "At mid-gap HSE06 has the charge +2 when bare, and +1 with the passivant. Bare: In r²SCAN charge +2 lies 1.17 eV lower, by its relaxation alone, once the defect has moved to a site nearby, which isn't counted here. ", "HSE06": -3.76, "HISS": -4.14, "r²SCAN": -4.35}], "agreement": {"margin": 0.05, "all methods": {"on_each_member's_sign": {"agree": 2, "disagree": 0}, "on_each_pair's_order": {"agree": 1, "disagree": 0}}, "HISS against HSE06": {"on_each_member's_sign": {"agree": 2, "disagree": 0}, "on_each_pair's_order": {"agree": 1, "disagree": 0}, "mean_difference": -0.27, "mean_absolute_difference_as_percent_of_the_mean_size": 8.6, "mean_absolute_difference_in_changes_between_members_as_percent_of_their_mean_size": 17.3}, "r²SCAN against HSE06": {"on_each_member's_sign": {"agree": 2, "disagree": 0}, "on_each_pair's_order": {"agree": 1, "disagree": 0}, "mean_difference": -0.52, "mean_absolute_difference_as_percent_of_the_mean_size": 16.6, "mean_absolute_difference_in_changes_between_members_as_percent_of_their_mean_size": 11.0}}}]}